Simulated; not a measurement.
{"formula": "TeCl4", "space_group": "C2/c", "property": "relaxed structure and ground state", "method": {"name": "optB88-vdW", "program": "VASP 6.6.1", "in_general": "The crystal is relaxed with density functional theory in VASP, a plane-wave PAW code, using optB88-vdW, a nonlocal van der Waals functional, with spin. DFT starts from a learned potential's guess (PET-MAD or PET-OMat) where that lies near the starting structure, and from the starting structure too where the guess goes far. A few collinear magnetic orders are tried wherever a moment survives, and the relaxation keeps the starting symmetry unless such an order lowers it. All this is at 0 K, for perfectly ordered crystals, without zero-point energy, spin–orbit coupling or a Hubbard U. VASP gives the energies, forces and stresses, and our own optimiser moves the atoms and the cell, with the stress corrected for the finite cutoff."}, "values": {"volume_Å3_per_atom": 29.4, "density_g_per_cm3": 3.04, "formation_energy_eV_per_atom": -0.804, "band_gap_eV": 2.88, "least_direct_gap_eV": 2.92, "magnetic_order": "none"}, "structure": {"cell": {"a": 16.794, "b": 10.467, "c": 14.988, "beta": 116.76}, "sites": [["Te", "8f", 0.0013, 0.2304, 0.3938], ["Te", "8f", 0.1444, 0.4761, 0.8214], ["Cl", "8f", 0.0006, 0.4912, 0.8797], ["Cl", "8f", -0.0002, 0.0038, 0.3764], ["Cl", "8f", 0.1147, 0.2426, 0.0569], ["Cl", "8f", 0.1205, 0.2396, 0.5582], ["Cl", "8f", 0.1331, 0.2458, 0.3168], ["Cl", "8f", 0.1326, 0.2485, 0.8126], ["Cl", "8f", 0.2483, 0.4915, 0.7541], ["Cl", "8f", 0.2496, 0.484, 0.9936]], "relaxed_in": "optB88-vdW", "starting_structure": "a measured one from the Crystallography Open Database", "before_relaxation": {"space_group": "C2/c", "cell": {"a": 17.076, "b": 10.404, "c": 15.252, "beta": 116.82}, "sites": [["Te", "8f", 0.0026, 0.233, 0.3911], ["Te", "8f", 0.1421, 0.4726, 0.819], ["Cl", "8f", 0.0004, 0.4872, 0.8784], ["Cl", "8f", 0.0009, 0.0115, 0.3774], ["Cl", "8f", 0.1064, 0.2408, 0.0585], ["Cl", "8f", 0.1166, 0.2384, 0.5472], ["Cl", "8f", 0.1334, 0.2482, 0.3156], ["Cl", "8f", 0.1339, 0.2503, 0.8107], ["Cl", "8f", 0.2426, 0.4855, 0.7566], ["Cl", "8f", 0.2451, 0.4745, 0.9826]]}}, "measured": ["Measured at an unlisted temperature: a = 17.076 Å, b = 10.404 Å, c = 15.252 Å and β = 116.82° (Buss and Krebs, Inorganic Chemistry 10, 2795, 1971; COD 4344202). The relaxed volume is 2.7% smaller. In the measured cell, the relaxed fractional coordinates put every atom within 0.18 Å of its measured place. One Te atom's 3 nearest Cl in the measured crystal lie at a mean of 2.31 Å, and in the relaxed one the same atoms lie at a mean of 2.38 Å. Either the calculation or the measurement may be at fault, since published coordinates are often much less sure than the cell."], "notes_on_the_results": {"notes": ["Relaxed TeCl₄: space group C2/c, 40 atoms in the primitive cell, 29.40 Å³ per atom, 3.04 g/cm³", "Neighbours: Te1 and Te2 have 6 Cl (3 at 2.38 to 2.39 and 3 at 2.90 to 2.94 Å) [TeCl₃ trigonal pyramid]. Cl1 and Cl5 have 3 Te at 2.90 to 2.94 Å. Cl2, Cl3, Cl4, Cl6, Cl7 and Cl8 have 1 Te at 2.38 to 2.39 Å.", "The strongest bonds, judged by their lengths, form separate Te₄Cl₁₆ groups, and the shortest contact between those is Cl–Cl at 3.59 Å.", "Formation energy: −0.804 eV per atom, from trigonal Te (space group P3_121) and Cl₂ molecules.", "Magnetism: no moments survive from a start with parallel spins.", "Band gap (optB88-vdW): 2.88 eV, indirect, from a point near k = (0.79, 0.04, −0.59) to a point near k = (0, 0.41, 0). The least direct gap is 2.92 eV, at a point near k = (0.02, 0.5, 0.01). Here k is in the reciprocal axes of the conventional cell."]}, "run_times": {"this_calculation": ["The learned potential PET-MAD, first guess at the structure, which DFT may not use (40 atoms): 17 s on 4 vCPUs (AMD EPYC).", "VASP, optB88-vdW single point (40 atoms, 9 k-points, spin-polarised, light settings): 4.7 min on 32 vCPUs (AMD EPYC).", "The learned potential PET-OMat, finite-difference Hessian to precondition DFT's relaxation, 2 runs (40 atoms): 14 to 15 s each on 4 vCPUs (AMD EPYC).", "VASP, optB88-vdW relaxation, 2 runs (40 atoms): 12 min (18 k-points, 3 steps) and 18 min (9 k-points, 7 steps) on 32 vCPUs (AMD EPYC).", "VASP, optB88-vdW single point with band energies (40 atoms, 15 k-points, bands at 121 k-points): 22 min on 32 vCPUs (AMD EPYC).", "Together these used 31 vCPU-hours."]}}